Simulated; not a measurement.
{"formula": "Ce6Mg23As", "space_group": "Fm-3m", "property": "a calculation that gave no result", "of": {"calculation": "magnetocrystalline anisotropy", "settings": {"functional": "r2SCAN", "self-consistent": false}}, "method": {"name": "magnetocrystalline anisotropy, for the crystal as relaxed in r²SCAN", "program": "dft"}, "notes": ["The remaining notes are on the crystal's structure and ground state.", "r²SCAN leaves the 4f electron of trivalent Ce at the Fermi level, which can make an insulator a metal. A partly filled 4f shell has several states in r²SCAN, and a calculation can end in one that is up to 0.1 eV per atom above the lowest.", "r²SCAN can give a metal moments that are too large, or that the real one lacks, and can choose the wrong order."], "caution": "The crystal's structure or ground state is in some doubt; see the notes after the results.", "structure": {"cell": {"a": 14.567}, "sites": [["Ce", "24e", 0.295, 0, 0], ["Mg", "4a", 0, 0, 0], ["Mg", "24d", 0, 0.25, 0.25], ["Mg", "32f", 0.1221, 0.1221, 0.1221], ["Mg", "32f", 0.3281, 0.3281, 0.3281], ["As", "4b", 0.5, 0.5, 0.5]], "relaxed_in": "r²SCAN", "starting_structure": "a measured one from the Crystallography Open Database"}, "ground_state": {"method": "r²SCAN", "program": "dft", "energy_above_hull_meV_per_atom": 0, "magnetic_order": "ferromagnetic", "kind_of_order_is_decided_in_this_method": false}, "notes_on_the_results": {"notes": ["No orbital moments are given, since the spins' response to spin–orbit coupling could not be solved. By its cubic symmetry the crystal has no anisotropy of second order.", "The remaining notes are on the crystal's structure and ground state.", "The magnetic order is undecided, since the lowest states are too close to rank with confidence."]}, "run_times": {"this_calculation": ["r²SCAN single point with force-theorem magnetic anisotropy, stopped by an error (30 atoms, 4×4×4 k-mesh, spin-polarised): 2.5 min on 16 vCPUs (AMD EPYC)."]}}